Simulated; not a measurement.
{"fragment": "Ir(MeCp)(cod)", "formula": "IrC14H19", "covered_by": "NH*, 6 in the cell, or 3.7 a nm²", "abbreviations": {"MeCp": "methylcyclopentadienyl, C6H7", "cod": "1,5-cyclooctadiene, C8H12"}, "face": "Ir(111)", "about": "Part of a network of reactions for the thermal atomic layer deposition of Ir on itself. The slab was cut from the crystal at rev-vdW-DF2's lattice (a = 3.859 Å), and is 11.1 Å thick, with its lowest 67% of atoms held. In rev-vdW-DF2's tests of this slab with Cl, CO and an adatom, a finer k-mesh than the energies' moved an energy of adsorption by up to 0.02 eV (1.0%), a wider cell (where the site was the same) by 0.05 eV (2.3%), and more held layers by 0.06 eV (2.9%), where the percentages are of those energies' mean size.", "method": "Plane-wave PAW DFT in our DFT code. rev-vdW-DF2 made the structures and vibrations, from starts that learned potentials proposed, and r²SCAN+rVV10, optB88-vdW and RPBE are single points on those structures. optB88-vdW is close kin to rev-vdW-DF2, so their agreement shows little. RPBE has no dispersion, so it binds large fragments too weakly, to the slab and to each other. A star marks what is adsorbed. Energies are electronic, with no zero-point energy unless they say so. PET-MAD ran with D3 dispersion. The slab is Ir150, with its lowest 100 atoms held, in a cell of 1.61 nm² by 32.5 Å, with a dipole correction. Its k-mesh is 2×2 shifted for structures and 3×3 shifted for energies, which are extrapolated from a Gaussian smearing of 0.2 eV. Each energy had a search for lower electronic states. rev-vdW-DF2's also tested for a magnet, and the other methods have spin only where it found one. In a bond or a structure the slab's atoms are marked (s) and the layer's (l), and z is from the slab's highest atom under the layer alone. Atoms count as bonded within 1.22 times the sum of their covalent radii plus 0.1 Å, and hollows of different stacking aren't told apart. Wavenumbers are with the slab held still, so by the reduced mass the stretch of a bond to one of its atoms is too low, by up to about half where that atom is much the lighter. The layer is held still too, so the stretch of a heavy atom's bond to one of its light atoms can be several times too low. The layer's copies are spectators, and whatever the equation names is added to them. Every structure has that same count, which stay whole on the slab but are arranged anew, and its energy is taken against the layer alone, as its own search arranged it, which needn't be the lowest way. What is added can squeeze the spectators into the rest of a small cell, which can cost more than on a wide face at this coverage. Only a metal atom that is added, bare or in a complex, may bond to spectators, and not if one of its ligands is their like. Any other bond to one counts as another species, and so as another step. Whether such a layer would form, or last at a process's temperature, isn't tested here.", "the_layer_alone_in_rev-vdW-DF2": {"copies_by_their_bonds": {"N to 3 Ir": 6}}, "known_errors": ["Against 9 binding energies of H, O and small molecules on Ru, Rh and Ir, derived from measurements, the mean absolute error was 0.33 eV (29% of the mean size) in rev-vdW-DF2, 0.49 (43%) in r²SCAN+rVV10, 0.33 (29%) in optB88-vdW and 0.29 (25%) in RPBE. In rev-vdW-DF2, all of them were too strong. RPBE's error is mostly that of NH₃ and two alkanes, which it binds too weakly or not at all. In rev-vdW-DF2, 7 differences between them of over 0.2 eV (0.61 on average) were 25% off, and 100% had the right sign. So rev-vdW-DF2 missed our pass mark (0.2 eV and 25%, with differences under 50% off and 85% right in sign). Trends between faces are barely tested. No measured case had a halogen, a precursor or a large ligand, or was on Mo or a compound.", "In all 26 whole reactions that were checked against tabulated enthalpies (of metal halides, carbonyls and RuO₄), all four methods put the way from the gaseous precursor to the film too far uphill, by a mean 1.6 to 1.9 eV a molecule (47% to 57% of the mean size). Their spread doesn't show this error, and how it's shared among the steps is unknown.", "That check is of clean faces. Among spectators only two values were checked, water's binding among O on Ru and CO's barrier to burning among O on Rh (with 0.44 of a layer, against the measured 0.5), and the mean absolute error was 0.18 eV (20% of the mean size) in rev-vdW-DF2, 0.33 (37%) in r²SCAN+rVV10, 0.18 (21%) in optB88-vdW and 0.27 (30%) in RPBE. These are too few for a pass.", "A lower arrangement may exist. A fragment that is no step's reactant has seldom had such a start.", "Of 161 random states and tops on covered faces, a search twice as long from another seed found one lower by over 0.1 eV for 29 (18%), by 1.12 eV at most, and only a higher one for 25. It found one for 1 of the 2 that had none.", "In 14 random cases with no spin in the narrower cells, VASP's r²SCAN+rVV10 gave the saddles' heights over their two ends within 0.008 eV of this program's on average (1.0% of their mean size), and 0.04 eV at worst."], "search": "The learned potential PET-MAD relaxed 56 starts, and then 32 changes to the lowest. The starts brought the free molecule down onto the layer or into a hole in it, or took its poses from the clean face, so a lower form may lie behind a barrier. Another learned potential relaxed the lowest again. DFT relaxed 5 of the proposed structures.", "reaction": "Ir(MeCp)(cod)(g) → Ir(MeCp)(cod)*", "its_energy_eV": {"covered": {"rev-vdW-DF2": -1.07, "r²SCAN+rVV10": -1.32, "optB88-vdW": -1.27, "RPBE": 0.35, "range": "1.67 eV, 167% of their mean size (0.25 eV without RPBE)", "signs": "differ, but only by RPBE's"}, "clean": {"rev-vdW-DF2": -1.29, "r²SCAN+rVV10": -1.65, "optB88-vdW": -1.37, "RPBE": 0.44}}, "rise_from_the_clean_face_eV": {"rev-vdW-DF2": 0.23, "r²SCAN+rVV10": 0.33, "optB88-vdW": 0.09, "RPBE": -0.09, "range": "0.42 eV, 227% of their mean size (0.24 eV without RPBE)", "signs": "differ, but only by RPBE's"}, "in_rev-vdW-DF2": {"bonded": "no bond to the slab", "bonded_on_the_clean_face": "C to 1 Ir", "bonds_to_the_slab_Å": "none, and the nearest contact is 2.51 Å", "own_bonds_Å": {"Ir1–C6": 2.23, "C2–C6": 1.5, "Ir1–C7": 2.27, "C6–C7": 1.45, "Ir1–C9": 2.29, "C7–C9": 1.42, "Ir1–C11": 2.26, "C9–C11": 1.44, "Ir1–C13": 2.27, "C6–C13": 1.44, "C11–C13": 1.43, "Ir1–C15": 2.14, "Ir1–C17": 2.12, "C15–C17": 1.44, "C17–C19": 1.52, "C19–C22": 1.54, "Ir1–C25": 2.13, "C22–C25": 1.53, "Ir1–C27": 2.13, "C25–C27": 1.44, "C27–C29": 1.52, "C15–C32": 1.53, "C29–C32": 1.54}, "bader_charge_e": 0.01, "bader_charges_e": {"Ir1": 0.5, "C2": 0.03, "C6": -0.09, "C7": -0.1, "C9": -0.09, "C11": -0.11, "C13": -0.11, "C15": -0.11, "C17": -0.09, "C19": 0.06, "C22": 0.05, "C25": -0.1, "C27": -0.09, "C29": 0.04, "C32": 0.03}, "work_function_eV": {"the_layer_alone": 4.24, "with_it": 4.02}, "wavenumbers_cm-1": "22 27 35 40 48 64 71 105 115 150 173 200 218 256 271 281 299 320 345 348 398 412 488 501 527 571 586 604 618 683 696 779 784 807 813 815 829 831 851 870 884 888 894 908 956 964 975 992 993 1002 1016 1019 1029 1040 1057 1074 1134 1150 1159 1182 1208 1214 1223 1228 1272 1281 1296 1307 1313 1335 1337 1355 1368 1390 1391 1408 1414 1422 1430 1435 1438 1450 1456 2776 2866 2887 2909 2910 2937 2946 2948 2965 2968 2977 2986 2991 2993 3014 3081 3126 3134 3147", "to_the_nearest_spectators_Å": ["H31–H(l) 2.48", "Ir1–H(l) 2.60", "H5–N(l) 2.93"], "structure_Å": "Ir1 0.00 0.00 4.79; C2 -2.56 1.81 3.65; H3 -2.28 2.70 4.24; H4 -3.66 1.82 3.51; H5 -2.11 1.90 2.65; C6 -2.11 0.55 4.33; C7 -2.04 0.33 5.75; H8 -2.20 1.08 6.52; C9 -1.67 -1.03 5.98; H10 -1.50 -1.49 6.94; C11 -1.53 -1.66 4.70; H12 -1.26 -2.70 4.53; C13 -1.85 -0.71 3.68; H14 -1.92 -0.90 2.61; C15 1.20 1.47 3.81; H16 0.65 1.96 2.99; C17 0.86 1.90 5.14; H18 0.09 2.67 5.22; C19 1.84 1.92 6.30; H20 2.56 2.75 6.19; H21 1.27 2.12 7.22; C22 2.57 0.57 6.45; H23 3.53 0.58 5.91; H24 2.82 0.39 7.51; C25 1.70 -0.58 5.94; H26 1.40 -1.30 6.71; C27 1.82 -1.09 4.60; H28 1.63 -2.16 4.45; C29 2.79 -0.50 3.60; H30 3.84 -0.74 3.88; H31 2.62 -0.98 2.62; C32 2.61 1.02 3.43; H33 2.80 1.29 2.37; H34 3.36 1.58 4.02; H(l) 4.44 -2.61 2.20; H(l) 0.31 -0.27 2.23; N(l) -2.35 4.43 1.20"}, "notes": ["Ir(MeCp)(cod)* is bound differently on the clean face (C to 1 Ir), so the two faces' values are of unlike states."], "run_times": ["a search for a fragment's layers with the learned potential PET-MAD (200 atoms): 5,851 s on 16 vCPUs (AMD EPYC).", "anneals by molecular dynamics, and relaxations with a learned potential, and not DFT (162 atoms): 202 s on one shared H100.", "relaxations with a learned potential, and not DFT, 2 runs (162 to 196 atoms): 1 to 3 s each on one shared H100.", "rev-vdW-DF2 relaxation of a slab in our DFT code, 9 runs (162 to 196 atoms): 219 to 5,676 s each on 16 vCPUs (AMD EPYC, Intel Xeon).", "a run of our DFT code that needed more memory, 3 runs (162 to 196 atoms): 325 to 349 s each on 16 vCPUs (AMD EPYC, Intel Xeon).", "rev-vdW-DF2 single point on a slab in our DFT code, with a search for lower electronic states, 3 runs (162 to 196 atoms): 862 to 941 s each on 32 vCPUs (AMD EPYC).", "a search for a fragment's poses with the learned potential PET-MAD (184 atoms): 1,918 s on 16 vCPUs (AMD EPYC).", "a search for a fragment's poses among spectators with the learned potential PET-MAD (196 atoms): 1,055 s on 16 vCPUs (Intel Xeon).", "r²SCAN+rVV10 single point on a slab in our DFT code, with a search for lower electronic states, 2 runs (162 to 196 atoms): 730 to 1,064 s each on 16 vCPUs (AMD EPYC).", "optB88-vdW single point on a slab in our DFT code, with a search for lower electronic states, 2 runs (162 to 196 atoms): 295 to 435 s each on 16 vCPUs (AMD EPYC, Intel Xeon).", "RPBE single point on a slab in our DFT code, with a search for lower electronic states, 2 runs (162 to 196 atoms): 247 to 249 s each on 16 vCPUs (AMD EPYC).", "rev-vdW-DF2 single point on a slab in our DFT code, with a search for lower electronic states (162 atoms): 137 s on 16 vCPUs (AMD EPYC).", "rev-vdW-DF2 force constants of an adsorbate by finite differences in our DFT code, 6 runs (196 atoms): 1,770 to 5,327 s each on 16 vCPUs (AMD EPYC, Intel Xeon)."]}